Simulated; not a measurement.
{"formula": "C14H15N3O4", "space_group": "P-1", "property": "spin–orbit splittings at the band edges", "method": {"name": "r²SCAN with spin–orbit coupling", "program": "dft", "known_error": "In our tests on 11 semiconductors with no atom heavier than tellurium, r²SCAN's split-off energies were typically 5% under the measured ones (in Carrier and Wei, arXiv:cond-mat/0403409), while its gaps are usually too narrow, and its spin splittings have had only one test against measurement (Sakano et al., arXiv:1205.3005)."}, "notes": ["The bands, and so the gap, were made self-consistent with spin–orbit coupling, with no atom moved.", "The crystal has an inversion, which with time reversal keeps every level twofold, so no band's spins are split.", "Coordinates of k are in the reciprocal axes of the conventional cell."], "caution": "The crystal's structure or ground state is in some doubt; see the notes after the results.", "structure": {"cell": {"a": 6.38, "b": 7.826, "c": 13.534, "alpha": 79.65, "beta": 78.41, "gamma": 75.22}, "sites": [["C", "2i", 0.011, 0.1415, 0.0962], ["C", "2i", 0.0123, 0.0421, 0.3618], ["C", "2i", 0.0907, 0.1878, 0.8194], ["C", "2i", 0.088, 0.2776, 0.5552], ["C", "2i", 0.0917, 0.2047, 0.3129], ["C", "2i", 0.1472, 0.3523, 0.7715], ["C", "2i", 0.1301, 0.8251, 0.145], ["C", "2i", 0.1703, 0.882, 0.3714], ["C", "2i", 0.1794, 0.9887, 0.1021], ["C", "2i", 0.207, 0.9635, 0.6034], ["C", "2i", 0.2086, 0.868, 0.8672], ["C", "2i", 0.2564, 0.0304, 0.8272], ["C", "2i", 0.2566, 0.1263, 0.5609], ["C", "2i", 0.2649, 0.3234, 0.0263], ["H", "2i", 0.1261, 0.4059, 0.5239], ["H", "2i", 0.2289, 0.6331, 0.6819], ["H", "2i", 0.2543, 0.465, 0.0023], ["H", "2i", 0.2349, 0.5797, 0.1892], ["H", "2i", 0.3211, 0.3544, 0.7492], ["H", "2i", 0.3378, 0.8445, 0.6089], ["H", "2i", 0.3418, 0.8831, 0.3439], ["H", "2i", 0.3354, 0.7461, 0.87], ["H", "2i", 0.3496, 0.9929, 0.0753], ["H", "2i", 0.3446, 0.2497, 0.9625], ["H", "2i", 0.3559, 0.2763, 0.0899], ["H", "2i", 0.3555, 0.5295, 0.3798], ["H", "2i", 0.4258, 0.0367, 0.7977], ["H", "2i", 0.4242, 0.1381, 0.5332], ["H", "2i", 0.3948, 0.362, 0.325], ["O", "2i", 0.0434, 0.3054, 0.0582], ["O", "2i", 0.2911, 0.1988, 0.2885], ["O", "2i", 0.2979, 0.6821, 0.1523], ["O", "2i", 0.4698, 0.4275, 0.3566], ["N", "2i", 0.0048, 0.5058, 0.2465], ["N", "2i", 0.0625, 0.6434, 0.7042], ["N", "2i", 0.1237, 0.7251, 0.4117]], "relaxed_in": "r²SCAN+rVV10", "starting_structure": "a measured one from the Crystallography Open Database"}, "values": {"r²SCAN_gap_without_the_coupling_eV": 1.96, "r²SCAN_gap_with_the_coupling_eV": 1.96, "valence_top_at": "zone-boundary point k = (0, 0.5, 0.5)", "conduction_bottom_at": "zone-boundary point k = (0.5, 0.5, 0.5)", "valence_spin_splitting_meV": 0, "valence_spin_splitting_coefficient_α_eV_Å": 0, "conduction_spin_splitting_meV": 0, "conduction_spin_splitting_coefficient_α_eV_Å": 0}, "ground_state": {"method": "r²SCAN+rVV10", "program": "dft", "energy_above_hull_meV_per_atom": 230, "magnetic_order": "none"}, "notes_on_the_results": {"notes": ["Without the coupling, neither edge is a threefold level that lies clear of the other bands, so no split-off energy is given.", "The remaining notes are on the crystal's structure and ground state.", "Its volume ends 6% smaller than in the measured structure from which it began. The calculation leaves out thermal and zero-point expansion.", "In our tests on crystals of molecules, so narrow a gap in r²SCAN+rVV10 was typically 25 to 40% narrower than HSE06's, which may itself be too narrow."]}, "run_times": {"this_property": ["r²SCAN single point, 2 runs (72 atoms): 13 s (18 k-points) and 51 s (72 k-points) on 16 vCPUs (Intel Xeon).", "r²SCAN single point with band energies, 4 runs (72 atoms, 18 k-points): from 24 s (bands at 15 k-points) to 39 s (bands at 37 k-points) on 16 vCPUs (Intel Xeon), summing to 2.0 min.", "r²SCAN+SOC single point with band energies (72 atoms, 18 k-points, with a search for the band edges over many further k-points): 38 s on 16 vCPUs (Intel Xeon).", "Together these used 59 vCPU-minutes."]}}